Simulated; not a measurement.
{"formula": "Ti5MoIn2", "space_group": "I4/mmm", "property": "orbital make-up of the electronic states", "method": {"name": "r²SCAN, with Löwdin's projections of the states", "program": "our DFT code", "known_error": "In our tests on 61 crystals, our DFT code and VASP agreed within 0.05 eV on a centre and 1 point on a share nine times in ten, but another choice of orbitals often changes a share by 10 to 60% of itself, and typically moves a centre by 0.1 eV, or by 0.3 for an early metal's d and 0.7 for a metal's p."}, "notes": ["Our DFT code projects the states on free atoms' orbitals, made orthogonal by Löwdin's method, and our own script averages over energy, so counts and shares are approximate.", "A shell's centre is the mean energy of the middle 80% of its filled states, over all its element's atoms, and its marks are the means around their 10% and 90% points. Its count includes its share of the bonds, so a formally empty shell has one too.", "Energies are from the Fermi level, and states are counted down to −17 eV. A shell may have gaps between its marks, so its centre is a mean and needn't be a level. Weight in a distant band can pull a mark far out, and the centre too.", "Densities of states are of both spins, and are converged to about 5%, except beside narrow peaks and in dips. Those at the Fermi level are averaged over about 0.1 eV, so beside a steep edge they take in its tail.", "The rest of the states lies in shells that aren't named, such as most elements' outer s, or in no orbital, as between the atoms. Most metals' empty p shells aren't projected on, so their neighbours' counts and shares take in part of that weight.", "These states are calculated without spin–orbit coupling, which would split In 5p.", "The remaining notes are on the crystal's structure and ground state.", "r²SCAN can give a metal moments that are too large, or that the real one lacks, and can choose the wrong order."], "values": {"filled_shells": {"Ti 3d": {"electrons_per_atom": 2.9, "centre_eV": -1.32, "lower_mark_eV": -3.0, "upper_mark_eV": -0.3}, "Mo 4d": {"electrons_per_atom": 5.5, "centre_eV": -1.7, "lower_mark_eV": -2.9, "upper_mark_eV": -0.7}, "In 5s": {"electrons_per_atom": 1.2, "centre_eV": -6.08, "lower_mark_eV": -8.2, "upper_mark_eV": -2.9}, "In 5p": {"electrons_per_atom": 2.6, "centre_eV": -2.64, "lower_mark_eV": -6.0, "upper_mark_eV": -0.6}}, "states_at_the_fermi_level_per_eV_per_atom": 0.59, "mean_states_per_eV_per_atom_in_ranges_from_the_fermi_level": {"−1.5 to 0 eV": 1.17, "−0.3 to 0 eV": 0.7, "0 to 0.3 eV": 0.73, "0 to 1.5 eV": 0.97}, "shares_at_the_fermi_level_percent": {"Ti 3d": 78, "In 5p": 10, "Mo 4d": 4, "the rest": 8}, "states_at_the_fermi_level_per_eV_per_atom_of_its_element": {"Ti 3d": 0.74, "Mo 4d": 0.19, "In 5s": 0.008, "In 5p": 0.23}}, "structure": {"cell": {"a": 4.698, "c": 12.886}, "sites": [["Ti", "2a", 0, 0, 0], ["Ti", "8g", 0, 0.5, 0.1127], ["Mo", "2b", 0, 0, 0.5], ["In", "4e", 0, 0, 0.2506]], "relaxed_in": "r²SCAN", "starting_structure": "a calculated one from the Alexandria database"}, "ground_state": {"method": "r²SCAN", "program": "our DFT code", "energy_above_hull_meV_per_atom": 22, "magnetic_order": "antiferromagnetic"}, "notes_on_the_results": {"notes": ["Within 1.5 eV of the Fermi level the density of states, per eV and atom and averaged over about 0.1 eV, is highest (1.81) at −1.25 eV. It stays above half of that from −1.48 to −0.33 eV. Within 1.5 eV of the Fermi level it is lowest (0.59) at the Fermi level."]}, "run_times": {"this_property": ["Our DFT code, r²SCAN single point with density of states (16 atoms, 6×6×6 k-mesh, 1,210-point k-mesh for the density of states, spin-polarised): 53 s on 16 vCPUs (AMD EPYC)."]}}